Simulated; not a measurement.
{"material": "amorphous SiO₂/largely crystalline HfO₂ with an oxide layer of 75% Mo and 25% Ta", "family": "dipole layers between amorphous silica and largely crystalline hafnia", "design": {"dopant": "Ta", "codopant": "Mo", "share": 75}, "added_cations_1e14_per_cm2": {"Mo": 5.44, "Ta": 1.81}, "method": "Learned potentials made this structure. NEP89 quenched the two films, and PET-MAD relaxed them, and then, with every mass set to 25 u, melted the middle of the stack at 5000 K, held it at 3200 K for 4.5 ps, cooled it to 1400 K in 9 ps and then to 100 K, and relaxed it. r²SCAN at 500 eV (PAW, Γ point, dipole correction) then relaxed it for up to 12 steps, towards 0.12 eV/Å. Atoms tagged 0 stayed where the potentials put them, and those tagged 2 moved as one body. The undoped stacks' and crystalline oxides' values were calculated beforehand in the DFT code, with the same PAW files. A threshold shift is the vacuum step of a blank, which is the same stack with a layer of HfO₂, less this stack's.", "check_against_measurements": "This method missed its check: for six elements, differences between mean shifts were 0.32 V off, where 0.25 was allowed and predicting no change gives 0.44. That supports a large change's direction, and not its size. The other quantities are unchecked. No measured shift was compared for Mo.", "limits": "There is no silicon channel, gate metal or fixed charge, and the layer was put at the interface by hand. The potentials have no explicit long-range electrostatics. PET-MAD's energies favour large dipoles more than r²SCAN's do, so it probably exaggerates differences between layers. The slab's free faces can set its gap. The melt's height is fixed by an assumed volume for each oxide, which the added thickness mostly repeats.", "note": "This is one small glass. Its step scatters from glass to glass by 0.6 to 1.2 V, depending on the layer, so only the mean of many is a prediction. A state's shares are as the DFT code divides it among the atoms, and another division would give other shares.", "zero_of_the_shifts": "The blank only adds HfO₂ to HfO₂, which should shift nothing, yet its vacuum step lies 0.26 ± 0.05 V from that of the stack with no layer, for an unknown cause. So the zero of these shifts is unsure by about that much, and those from the blank were mostly more negative than the measured ones.", "threshold_shift_of_all_cells_V": {"mean": -0.42, "standard_error": 0.08, "cells": 127, "mean_from_the_stack_with_no_layer": -0.156}, "r2SCAN": {"vacuum_step_hafnia_less_silica_eV": -0.842, "slab_gap_eV": 1.783, "highest_filled_state_shares": {"O": 0.95, "Si": 0.0, "Hf": 0.05, "Ta": 0.0, "Mo": 0.0}, "lowest_empty_state_shares": {"O": 0.4, "Si": 0.01, "Hf": 0.02, "Ta": 0.04, "Mo": 0.53}, "threshold_shift_V": -0.784, "largest_force_left_eV_per_angstrom": 0.09, "dopants": {"Mo": {"effective_coordination_number": 4.28, "oxygen_bond_angstrom": 1.809, "share_of_its_oxygens_on_Si": 0.07, "share_of_its_oxygens_on_Hf": 0.7}, "Ta": {"effective_coordination_number": 5.38, "oxygen_bond_angstrom": 1.965, "share_of_its_oxygens_on_Si": 0.36, "share_of_its_oxygens_on_Hf": 0.45}}, "Si_O_Si_bridges": 42, "oxygens_on_one_Si": 12, "O_O_bonds": 0}, "structure_from_the_learned_potentials": {"cell_angstrom": [10.5, 10.5, 31.0], "elements": "O Si O O O O O O O O O O O Si Si Si O O Si Si O O O O Si Si O Si Si O Si O Si O O O O Si O Si Si O O O Si O O O O O Si O O O O O O O Si O Si O Si O O Si Si Si Si O O O O Hf O O O Hf O O O Hf O O Hf O O Hf Hf O O Hf O O O O Hf O O O O Hf Hf O Hf O Hf Hf O Hf O O O Hf O O Hf O O Hf O O O Hf Hf O Hf O O O O Hf Hf O O Hf O O O O O Hf O O O O O Ta O O O O Mo O O O Ta O O Mo Mo O O O O O Mo O O O O O Mo Mo O", "tags": "1001100011101111001100100000111001101100011111010110100111100001110011001211212221112211222111111221212222212112122211212211211122122112211122211111111111111111111111111111111", "positions_angstrom": [[6.755, 7.086, 17.04], [8.002, 7.991, 6.258], [7.133, 3.147, 7.628], [7.891, 6.565, 9.712], [0.591, 4.3, 9.86], [8.863, 3.274, 5.721], [6.727, 7.056, 5.871], [1.797, 2.548, 8.707], [9.112, 8.904, 10.066], [3.888, 7.426, 12.766], [1.388, 6.542, 10.786], [3.029, 1.208, 6.793], [9.77, 7.566, 12.143], [7.366, 9.062, 13.953], [6.864, 1.308, 14.158], [0.829, 7.18, 12.152], [7.755, 9.486, 5.596], [6.931, 1.698, 5.372], [4.596, 4.358, 11.361], [3.143, 8.804, 12.287], [6.109, 5.636, 8.004], [7.339, 0.576, 7.732], [9.672, 2.483, 12.745], [2.779, 5.827, 8.609], [5.842, 5.8, 6.416], [6.678, 1.872, 8.499], [9.803, 2.257, 8.176], [6.895, 0.259, 6.173], [4.745, 9.264, 9.789], [0.373, 4.447, 15.092], [1.268, 5.728, 14.923], [10.271, 7.116, 8.389], [10.006, 3.238, 6.858], [1.423, 9.488, 15.377], [4.925, 2.76, 11.265], [5.298, 10.439, 6.175], [5.638, 5.311, 10.532], [5.942, 1.488, 11.129], [10.113, 4.796, 7.304], [2.876, 5.554, 7.009], [8.895, 7.682, 9.047], [7.068, 1.99, 10.05], [6.57, 1.208, 12.564], [5.462, 0.039, 10.531], [9.028, 8.925, 11.665], [7.496, 2.693, 14.563], [8.03, 8.326, 7.842], [3.081, 4.513, 10.818], [1.516, 6.285, 6.424], [2.892, 1.345, 15.159], [10.379, 1.25, 12.021], [4.183, 9.732, 8.341], [7.874, 0.013, 14.428], [0.881, 2.665, 6.209], [4.234, 6.1, 6.286], [9.616, 10.338, 12.142], [1.555, 8.598, 12.396], [3.474, 8.981, 10.738], [1.946, 5.268, 9.953], [3.01, 3.944, 6.816], [10.464, 6.344, 6.965], [6.355, 4.455, 5.601], [4.367, 0.51, 7.379], [9.447, 3.43, 19.276], [0.119, 1.644, 10.5], [6.273, 6.368, 9.464], [2.219, 2.569, 7.128], [7.271, 3.165, 6.016], [0.364, 2.735, 9.377], [5.588, 7.866, 9.614], [9.401, 7.14, 5.959], [5.075, 1.674, 8.281], [3.059, 8.848, 18.918], [9.158, 10.101, 25.2], [0.765, 9.828, 20.547], [2.869, 1.262, 19.554], [5.658, 8.637, 23.807], [9.101, 6.285, 21.474], [2.158, 0.86, 23.62], [2.159, 3.385, 23.809], [7.409, 0.894, 25.576], [2.231, 8.413, 20.793], [9.568, 6.93, 19.629], [6.014, 7.306, 19.636], [7.407, 7.518, 24.097], [3.906, 6.145, 25.568], [8.373, 5.173, 14.166], [4.41, 9.936, 15.078], [2.158, 10.102, 25.202], [3.909, 8.953, 25.628], [9.156, 0.854, 23.618], [1.832, 5.401, 21.701], [7.577, 2.064, 21.955], [3.63, 7.838, 15.44], [7.482, 1.4, 18.2], [7.99, 4.729, 21.224], [9.228, 3.05, 21.313], [3.908, 0.895, 25.572], [2.158, 8.635, 23.81], [5.754, 9.433, 17.677], [5.659, 6.111, 23.615], [2.07, 0.962, 21.504], [3.908, 2.27, 24.101], [9.158, 3.38, 23.812], [5.658, 4.854, 25.197], [7.405, 3.704, 25.627], [3.907, 7.521, 24.099], [7.036, 0.964, 20.354], [7.407, 8.952, 25.624], [9.405, 3.23, 14.538], [9.112, 2.99, 16.615], [0.409, 3.702, 25.627], [5.26, 10.414, 20.008], [5.659, 10.103, 25.2], [9.16, 8.632, 23.809], [0.405, 6.143, 25.577], [9.762, 9.756, 19.195], [10.232, 0.701, 17.848], [9.162, 6.104, 23.616], [4.2, 3.092, 20.159], [2.152, 6.109, 23.618], [3.909, 3.704, 25.627], [7.772, 9.46, 19.714], [10.045, 6.852, 17.743], [0.408, 7.515, 24.102], [8.27, 7.88, 14.742], [5.591, 6.429, 21.481], [0.969, 6.909, 16.035], [0.409, 8.951, 25.628], [7.408, 6.146, 25.568], [4.581, 4.843, 20.975], [2.158, 4.853, 25.2], [7.407, 2.267, 24.102], [9.114, 1.097, 20.125], [3.627, 2.238, 21.887], [0.408, 2.266, 24.101], [5.658, 3.387, 23.806], [0.025, 4.722, 21.697], [3.056, 6.571, 17.656], [0.449, 2.123, 21.978], [5.661, 0.861, 23.62], [9.158, 4.852, 25.201], [0.406, 0.892, 25.572], [7.41, 7.308, 21.982], [3.494, 9.989, 13.323], [1.321, 0.956, 12.749], [3.651, 3.937, 18.173], [2.387, 8.29, 16.974], [0.1, 1.531, 15.092], [0.812, 5.023, 17.904], [8.757, 5.71, 16.644], [4.607, 4.887, 12.91], [2.416, 5.122, 18.6], [1.114, 6.221, 13.395], [5.919, 5.861, 15.048], [2.865, 5.335, 15.025], [4.249, 6.27, 14.2], [3.393, 9.954, 16.881], [8.726, 8.465, 17.705], [9.085, 2.107, 18.107], [6.851, 8.275, 18.366], [2.175, 4.019, 20.192], [2.18, 6.442, 19.992], [5.547, 0.988, 15.0], [0.7, 7.24, 21.908], [5.875, 8.729, 14.408], [7.682, 6.269, 15.338], [3.835, 7.29, 21.916], [7.568, 8.806, 12.368], [4.729, 1.393, 17.749], [0.731, 8.496, 18.011], [3.165, 9.855, 21.616], [1.479, 0.588, 14.569], [4.082, 0.147, 18.68], [6.011, 2.56, 19.907]]}, "structure_after_r2SCAN": {"cell_angstrom": [10.5, 10.5, 31.0], "elements": "O Si O O O O O O O O O O O Si Si Si O O Si Si O O O O Si Si O Si Si O Si O Si O O O O Si O Si Si O O O Si O O O O O Si O O O O O O O Si O Si O Si O O Si Si Si Si O O O O Hf O O O Hf O O O Hf O O Hf O O Hf Hf O O Hf O O O O Hf O O O O Hf Hf O Hf O Hf Hf O Hf O O O Hf O O Hf O O Hf O O O Hf Hf O Hf O O O O Hf Hf O O Hf O O O O O Hf O O O O O Ta O O O O Mo O O O Ta O O Mo Mo O O O O O Mo O O O O O Mo Mo O", "tags": "1001100011101111001100100000111001101100011111010110100111100001110011001211212221112211222111111221212222212112122211212211211122122112211122211111111111111111111111111111111", "positions_angstrom": [[7.04, 6.594, 17.253], [8.002, 7.991, 6.258], [7.133, 3.147, 7.628], [7.898, 6.56, 9.707], [0.63, 4.275, 9.885], [8.863, 3.274, 5.721], [6.727, 7.056, 5.871], [1.797, 2.548, 8.707], [9.12, 8.877, 10.087], [3.989, 7.299, 12.769], [1.506, 6.441, 10.892], [3.029, 1.208, 6.793], [9.851, 7.477, 12.123], [7.436, 8.787, 13.997], [7.014, 1.085, 14.199], [0.89, 7.05, 12.246], [7.755, 9.486, 5.596], [6.931, 1.698, 5.372], [4.693, 4.284, 11.343], [3.224, 8.67, 12.338], [6.109, 5.636, 8.004], [7.339, 0.576, 7.732], [9.834, 2.338, 12.9], [2.779, 5.827, 8.609], [5.842, 5.8, 6.416], [6.678, 1.872, 8.499], [9.803, 2.257, 8.176], [6.895, 0.259, 6.173], [4.763, 9.254, 9.796], [0.653, 4.144, 15.159], [1.464, 5.485, 14.962], [10.271, 7.116, 8.389], [10.006, 3.238, 6.858], [1.662, 9.192, 15.443], [5.016, 2.684, 11.295], [5.298, 10.439, 6.175], [5.693, 5.255, 10.493], [6.05, 1.429, 11.168], [10.113, 4.796, 7.304], [2.876, 5.554, 7.009], [8.895, 7.682, 9.047], [7.116, 1.954, 10.039], [6.738, 1.162, 12.589], [5.538, -0.007, 10.55], [9.093, 8.84, 11.689], [7.714, 2.375, 14.784], [8.03, 8.326, 7.842], [3.174, 4.427, 10.794], [1.516, 6.285, 6.424], [3.008, 1.033, 15.289], [10.508, 1.145, 12.077], [4.183, 9.732, 8.341], [7.951, -0.262, 14.454], [0.881, 2.665, 6.209], [4.234, 6.1, 6.286], [9.682, 10.252, 12.161], [1.64, 8.456, 12.506], [3.524, 8.978, 10.798], [2.013, 5.206, 9.975], [3.01, 3.944, 6.816], [10.464, 6.344, 6.965], [6.355, 4.455, 5.601], [4.367, 0.51, 7.379], [9.978, 2.9, 19.501], [0.163, 1.638, 10.556], [6.288, 6.354, 9.46], [2.219, 2.569, 7.128], [7.271, 3.165, 6.016], [0.368, 2.711, 9.4], [5.582, 7.843, 9.609], [9.401, 7.14, 5.959], [5.075, 1.674, 8.281], [3.432, 8.412, 19.094], [9.605, 9.572, 25.442], [1.158, 9.329, 20.753], [3.251, 0.83, 19.773], [6.104, 8.108, 24.049], [9.574, 5.767, 21.704], [2.605, 0.331, 23.862], [2.605, 2.856, 24.05], [7.855, 0.365, 25.818], [2.627, 7.928, 20.999], [9.998, 6.504, 19.859], [6.393, 6.766, 19.881], [7.854, 6.99, 24.338], [4.353, 5.616, 25.81], [8.568, 4.854, 14.349], [4.496, 9.736, 15.198], [2.605, 9.573, 25.443], [4.356, 8.424, 25.87], [9.603, 0.326, 23.859], [2.352, 4.914, 21.91], [8.028, 1.581, 22.179], [3.818, 7.586, 15.524], [7.859, 1.01, 18.48], [8.486, 4.213, 21.391], [9.703, 2.544, 21.532], [4.355, 0.366, 25.814], [2.605, 8.106, 24.051], [6.061, 8.925, 17.957], [6.105, 5.582, 23.857], [2.492, 0.451, 21.747], [4.354, 1.741, 24.343], [9.604, 2.851, 24.054], [6.105, 4.325, 25.439], [7.852, 3.176, 25.869], [4.353, 6.992, 24.34], [7.406, 0.535, 20.578], [7.854, 8.424, 25.865], [9.626, 2.922, 14.759], [9.499, 2.56, 16.84], [0.856, 3.173, 25.869], [5.614, 10.005, 20.245], [6.106, 9.574, 25.442], [9.606, 8.103, 24.051], [0.852, 5.614, 25.819], [10.109, 9.269, 19.436], [10.569, 0.188, 18.042], [9.608, 5.575, 23.858], [4.542, 2.636, 20.388], [2.599, 5.58, 23.86], [4.355, 3.175, 25.868], [8.084, 8.987, 19.925], [10.398, 6.384, 17.929], [0.854, 6.986, 24.344], [8.34, 7.616, 14.799], [5.996, 5.904, 21.745], [1.26, 6.568, 16.198], [0.855, 8.422, 25.87], [7.854, 5.617, 25.81], [4.821, 4.348, 21.368], [2.604, 4.324, 25.442], [7.854, 1.738, 24.344], [9.502, 0.588, 20.344], [4.022, 1.737, 22.107], [0.855, 1.738, 24.343], [6.104, 2.858, 24.048], [0.524, 4.223, 21.944], [3.387, 6.175, 17.762], [0.889, 1.6, 22.217], [6.107, 0.332, 23.861], [9.605, 4.323, 25.442], [0.852, 0.363, 25.814], [7.845, 6.745, 22.219], [3.558, 9.812, 13.437], [1.447, 0.763, 12.758], [4.104, 3.565, 18.397], [2.697, 7.89, 17.165], [0.233, 1.128, 15.116], [1.192, 4.611, 18.07], [9.096, 5.429, 16.742], [4.824, 4.815, 12.878], [2.809, 4.704, 18.768], [1.057, 6.108, 13.528], [6.135, 5.705, 15.098], [3.073, 5.167, 14.881], [4.485, 6.165, 14.202], [3.638, 9.598, 17.07], [9.038, 7.982, 17.936], [9.494, 1.636, 18.32], [7.186, 7.777, 18.613], [2.532, 3.564, 20.328], [2.679, 5.981, 20.175], [5.659, 0.742, 14.983], [1.186, 6.733, 22.128], [5.926, 8.48, 14.425], [7.907, 5.99, 15.49], [4.27, 6.802, 22.157], [7.642, 8.624, 12.4], [5.125, 0.892, 17.923], [1.056, 8.077, 18.193], [3.581, 9.339, 21.826], [1.654, 0.248, 14.579], [4.452, -0.306, 18.901], [6.366, 2.142, 20.185]]}, "run_times": ["melt and quench of 2 cells with the learned potential PET-MAD, 64 runs (175 atoms): 2,414 to 6,155 s each on 4 vCPUs (AMD EPYC, Intel Xeon).", "r²SCAN relaxation, 128 runs (175 atoms): 132 to 1,248 s each on 16 vCPUs (AMD EPYC, Intel Xeon).", "HSE06 single point, 4 runs (175 atoms): 655 to 1,782 s each on 16 vCPUs (AMD EPYC, Intel Xeon)."]}